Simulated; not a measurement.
{"formula": "La4Pd2Au5", "space_group": "P2/m", "property": "Bader charges", "method": {"name": "r²SCAN, with Bader's analysis of the density", "program": "our DFT code", "known_error": "In our tests on over 100 crystals, our DFT code's and VASP's mean charges of an element differed by 0.01 e in the median, and by about 0.3 e at most, in perchlorates, where our DFT code's match a calculation with all the electrons."}, "notes": ["Sites are numbered by element in the order of the structure's list, and are given only where an element's atoms differ by 0.05 e or more.", "A Bader charge is not an oxidation state: in a salt it's usually smaller, and in an alloy it also counts how the atoms share the space.", "Our own script averages the atoms' charges, and gives any maximum of the density on a bond between two like atoms of a non-metal or metalloid to those atoms.", "Electrons between the atoms, as in an electride, count as an atom's unless the density has a maximum there.", "The values leave out spin–orbit coupling."], "structure": {"cell": {"a": 7.515, "b": 3.955, "c": 9.124, "beta": 91.48}, "sites": [["La", "2m", 0.2464, 0, 0.6114], ["La", "2m", 0.2846, 0, 0.144], ["Pd", "2n", 0.4436, 0.5, 0.36], ["Au", "1b", 0, 0.5, 0], ["Au", "2n", 0.0758, 0.5, 0.3552], ["Au", "2n", 0.3497, 0.5, 0.8821]], "relaxed_in": "r²SCAN", "starting_structure": "a calculated one from the Alexandria database"}, "values": {"mean_charges_e": {"La": 1.61, "Pd": -0.89, "Au": -0.93}, "charges_of_unlike_sites_e": {"Au1": -0.76, "Au2": -1.02, "Au3": -0.93}, "mean_basin_volumes_Å3": {"La": 21.7, "Pd": 22.6, "Au": 27.8}}, "ground_state": {"method": "r²SCAN", "program": "our DFT code", "energy_above_hull_meV_per_atom": 32, "magnetic_order": "none"}, "run_times": {"this_property": ["Our DFT code, r²SCAN single point with Bader charges (11 atoms, 320 k-points): 18 s on 16 vCPUs (AMD EPYC)."]}}